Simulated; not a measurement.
{"formula": "Zr3Sb5", "space_group": "P-4n2", "property": "relaxed structure and formation energy", "method": {"name": "r²SCAN", "program": "dft", "known_error": "On compounds other than oxides and halides in our tests, it missed measured formation enthalpies by 0.06 eV per atom and volumes by 1.6% on average. Its competing phases and elements may have used any of our builds. Put on one zero, their energies agreed within 0.13 meV per atom in nine of ten, but about one magnetic run in fifty ended in another state."}, "notes": ["A learned potential took the relaxation's first steps, and DFT finished it. No distortion of lower symmetry was looked for, except any that an order of spins or orbitals brings, so the crystal may be unstable against one.", "The values with spin–orbit coupling rest on a further run, with no atom moved. All the others leave it out.", "The hull is built from a list of measured and predicted phases of these elements, in the same method. Most of those were relaxed by a learned potential and then loosely by DFT, which in a few left the potential's cell as it was.", "In our tests the cohesive energies of 22 transition metals missed by 0.4 eV per atom on average, and a compound carries its elements' errors in proportion.", "The states at the Fermi level are averaged over about 0.1 eV.", "A label such as Zr1 counts that element's sites, in the structure's order.", "The formation energy is relative to ω-Zr (lower in r²SCAN than its usual form) and rhombohedral Sb.", "Our list of phases has no other structure of this formula, so none was compared."], "structure": {"cell": {"a": 6.826, "c": 16.584}, "sites": [["Zr", "2a", 0, 0, 0], ["Zr", "2c", 0, 0.5, 0.25], ["Zr", "4e", 0, 0, 0.3239], ["Zr", "4h", 0, 0.5, 0.5873], ["Sb", "4f", 0.338, 0.162, 0.25], ["Sb", "8i", 0.1542, 0.8126, 0.1533], ["Sb", "8i", 0.1572, 0.2711, 0.4463]], "relaxed_in": "r²SCAN", "before_relaxation": {"source": "a guess, made by putting other elements into another crystal's structure, and relaxing or resizing it with learned potentials", "space_group": "P-4n2", "cell": {"a": 6.804, "c": 16.627}, "sites": [["Zr", "2a", 0, 0, 0], ["Zr", "2c", 0, 0.5, 0.25], ["Zr", "4e", 0, 0, 0.3233], ["Zr", "4h", 0, 0.5, 0.5879], ["Sb", "4f", 0.3373, 0.1627, 0.25], ["Sb", "8i", 0.1526, 0.8151, 0.1546], ["Sb", "8i", 0.1545, 0.2715, 0.4467]]}}, "values": {"formation_energy_eV_per_atom": -0.654, "energy_above_hull_meV_per_atom": 28, "cohesive_energy_eV_per_atom": 4.38, "band_gap_eV": 0.0, "states_at_fermi_level_per_eV_per_atom": 0.39, "unenhanced_sommerfeld_coefficient_mJ_per_K2_per_mol_of_atoms": 0.93, "density_g_per_cm3": 7.59, "volume_Å3_per_atom": 24.15, "magnetic_order": "none", "formation_energy_with_spin_orbit_eV_per_atom": -0.654, "band_gap_with_spin_orbit_eV": 0.0, "states_at_fermi_level_with_spin_orbit_per_eV_per_atom": 0.39, "dimensions_of_bonding": 3, "is_polar": false, "nearest_neighbours_Å": {"Zr–Sb": 2.84}, "neighbours": {"Zr1 and Zr4": "8 Sb at 2.90 to 3.12 Å and 4 Zr at 3.71 to 3.72 Å", "Zr2": "6 Sb (4 at 2.87 and 2 at 3.26 Å) and 4 Zr at 3.63 Å", "Zr3": "8 Sb at 2.84 to 3.28 Å and 4 Zr (2 at 3.63 and 2 at 3.72 Å)", "Sb1 and Sb2": "5 Zr at 2.84 to 3.28 Å and 3 Sb at 3.13 to 3.31 Å", "Sb3": "4 Zr (2 at 2.95, 1 at 3.01 and 1 at 3.03 Å) and 6 Sb at 3.27 to 3.68 Å"}, "lowest_mixture_of_other_formulas": [{"formula": "Zr5Sb9", "space_group": "P4/n", "share_of_atoms": 0.875, "formation_energy_eV_per_atom": -0.663, "structure_is_by_analogy": true}, {"formula": "ZrSb", "space_group": "Cmcm", "share_of_atoms": 0.125, "formation_energy_eV_per_atom": -0.814, "structure_is_from": "the Materials Project"}], "energy_above_that_mixture_meV_per_atom": 28}, "notes_on_the_results": {"notes": ["The relaxed crystal is itself among the listed phases, one built by analogy with a form of Zr₃Bi₅.", "No lower state came from starting with parallel or opposed spins."]}, "run_times": {"relaxation_and_ground_state": ["The learned potential PET-MAD, first guess at the structure, which DFT may not use (32 atoms): 14 s on 4 vCPUs (AMD EPYC).", "r²SCAN single point (32 atoms, 16 k-points, spin-polarised): 2.0 min on 4 vCPUs (Intel Xeon).", "r²SCAN single point, 15 runs: from 22 s (32 atoms, 64 k-points, light settings) to 2.6 min (64 atoms, 32 k-points, spin-polarised, light settings) on 16 vCPUs (Intel Xeon), summing to 16 min.", "r²SCAN relaxation (32 atoms, 64 k-points, 5 steps): 50 s on 16 vCPUs (Intel Xeon).", "r²SCAN single point with band energies (32 atoms, 64 k-points, bands at 58 k-points): 1.7 min on 16 vCPUs (Intel Xeon).", "r²SCAN single point with density of states (32 atoms, 36 k-points, 288-point k-mesh for the density of states): 53 s on 16 vCPUs (Intel Xeon).", "r²SCAN+SOC single point with density of states (32 atoms, 36 k-points, 288-point k-mesh for the density of states): 7.9 min on 16 vCPUs (Intel Xeon).", "Together these used 7.4 vCPU-hours."]}}